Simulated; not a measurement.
{"formula": "NaPr(SeO4)2", "space_group": "P-1", "property": "band gap", "method": {"name": "HSE06, without phonons or spin–orbit coupling", "program": "our DFT code"}, "notes": ["Real 4f levels can lie within the gap, and absorb light below it.", "Coordinates of k are in the reciprocal axes of the conventional cell.", "The remaining notes are on the crystal's structure and ground state.", "Pr is calculated as trivalent, with its 4f electrons held in the core, so their moment and levels are left out. Its PAW file is pslibrary's, regenerated with an added f projector that was set by agreement with VASP.", "Pr's filled 4f level can really lie above the anions' bands, and narrow the gap greatly. Pr₂O₃'s measured optical gap is 3.9 eV (quoted by Boust et al., arXiv:2110.00400), while in our test HSE06 gave 5.3 with Pr's 4f shell frozen."], "structure": {"cell": {"a": 6.611, "b": 7.158, "c": 7.382, "alpha": 80.85, "beta": 82.91, "gamma": 89.58}, "sites": [["Na", "2i", 0.0723, 0.1915, 0.2171], ["Pr", "2i", 0.3566, 0.694, 0.3009], ["Se", "2i", 0.1339, 0.3146, 0.7162], ["Se", "2i", 0.4274, 0.7856, 0.7883], ["O", "2i", 0.0058, 0.8534, 0.3381], ["O", "2i", 0.0327, 0.5161, 0.2613], ["O", "2i", 0.2575, 0.2443, 0.8932], ["O", "2i", 0.2725, 0.7972, 0.9784], ["O", "2i", 0.2859, 0.7865, 0.6201], ["O", "2i", 0.3213, 0.3871, 0.5481], ["O", "2i", 0.4096, 0.0356, 0.2593], ["O", "2i", 0.4358, 0.4052, 0.1812]], "relaxed_in": "r²SCAN", "starting_structure": "a calculated one from the Materials Project"}, "values": {"band_gap_eV": 5.78, "gap_type": "indirect", "valence_top_at": "zone-boundary point k = (0.5, −0.5, 0)", "conduction_bottom_at": "Γ", "least_direct_gap_eV": 5.86, "least_direct_gap_at": "Γ"}, "ground_state": {"method": "r²SCAN", "program": "our DFT code", "energy_above_hull_meV_per_atom": 0, "band_gap_eV": 4.48, "magnetic_order_without_4f_moments": "none"}, "notes_on_the_results": {"on_the_method": {"known_error": "In our tests on crystals other than halides to which it gave 4 to 6 eV, HSE06 missed 14 measured band gaps by 0.4 eV on average, nearly always too narrow, and 28 edges of absorption by as much, either way."}}, "run_times": {"this_property": ["Our DFT code, HSE06 single point (24 atoms, 16 k-points): 80 s on 16 vCPUs (AMD EPYC)."]}}